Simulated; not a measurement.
{"formula": "SrSi7N10", "space_group": "Pc", "property": "dielectric response", "method": {"name": "r²SCAN perturbation theory, at 0 K", "program": "dft", "known_error": "In our tests against measurements, in r²SCAN, electronic permittivities of main-group and closed-shell compounds were typically 4% too high (65 crystals), and static ones under 20 were 4% off (85, mostly measured at room temperature)."}, "notes": ["The indices and the reflectance, at normal incidence, hold well below the gap and above the vibrations, and the polarisability is by Clausius and Mossotti's relation. A single permittivity is a mean over directions, and the single index and the reflectance follow from the mean electronic permittivity. The principal indices are listed lowest first, and the birefringence is their spread.", "Tensors have x along a and y in the plane of a and b, and a Born tensor is that of the atom at its site's listed position, with a row for each direction of the field. An element's sites are numbered in the structure's order.", "The listed frequencies are harmonic, at Γ and transverse, with each degenerate set given once. Stability away from Γ wasn't calculated.", "The static permittivity is for a cell that keeps its shape, so it leaves out any part from a piezoelectric strain.", "The remaining notes are on the crystal's structure and ground state.", "The gap in r²SCAN is typically 20 to 30% too narrow, by our tests."], "structure": {"cell": {"a": 6.835, "b": 6.729, "c": 9.61, "beta": 106.11}, "sites": [["Sr", "2a", 0.005, 0.0507, 0.0054], ["Si", "2a", 0.1015, 0.3761, 0.3556], ["Si", "2a", 0.2852, 0.3654, 0.6721], ["Si", "2a", 0.4121, 0.0258, 0.3372], ["Si", "2a", 0.467, 0.3708, 0.9773], ["Si", "2a", 0.5972, 0.0267, 0.649], ["Si", "2a", 0.6548, 0.3805, 0.2811], ["Si", "2a", 0.8419, 0.395, 0.5913], ["N", "2a", 0.0635, 0.3821, 0.532], ["N", "2a", 0.2037, 0.156, 0.3335], ["N", "2a", 0.2471, 0.416, 0.8405], ["N", "2a", 0.3827, 0.1317, 0.6879], ["N", "2a", 0.4524, 0.4619, 0.1411], ["N", "2a", 0.5043, 0.1175, 0.9931], ["N", "2a", 0.6319, 0.1298, 0.3006], ["N", "2a", 0.6644, 0.4986, 0.4406], ["N", "2a", 0.7952, 0.1659, 0.6437], ["N", "2a", 0.872, 0.422, 0.2263]], "relaxed_in": "r²SCAN", "starting_structure": "a calculated one from the Materials Project"}, "values": {"static_permittivity": 15.3, "electronic_permittivity": 3.94, "ionic_permittivity": 11.3, "refractive_index": 1.98, "principal_refractive_indices": [1.978, 1.979, 1.996], "birefringence": 0.018, "reflectance_below_the_gap": 0.109, "electronic_polarisability_Å3_per_formula_unit": 25.1, "static_permittivity_tensor": [[14.1, 0, 5.6], [0, 9.27, 0], [5.6, 0, 22.4]], "electronic_permittivity_tensor": [[3.96, 0, -0.03], [0, 3.92, 0], [-0.03, 0, 3.94]], "born_charges_e": [{"site": "Sr", "mean": 2.6, "tensor": [[2.81, 0.03, -0.05], [0, 2.43, 0.02], [0.04, 0, 2.55]]}, {"site": "Si1", "mean": 3.34, "tensor": [[3.55, -0.26, 0], [-0.24, 3.31, -0.25], [0.03, -0.2, 3.16]]}, {"site": "Si2", "mean": 3.27, "tensor": [[3.17, 0.12, 0.18], [0.1, 3.29, 0.15], [0.15, -0.11, 3.36]]}, {"site": "Si3", "mean": 3.09, "tensor": [[3.13, -0.43, -0.29], [-0.45, 3.12, -0.05], [-0.45, -0.12, 3.04]]}, {"site": "Si4", "mean": 3.27, "tensor": [[2.71, 0.19, 0.04], [0.19, 3.65, -0.04], [0.08, -0.03, 3.43]]}, {"site": "Si5", "mean": 3.11, "tensor": [[3.16, 0.49, -0.38], [0.47, 3.12, 0], [-0.53, 0.06, 3.05]]}, {"site": "Si6", "mean": 3.2, "tensor": [[3.16, 0.24, -0.19], [0.13, 3.12, -0.14], [-0.02, 0.14, 3.32]]}, {"site": "Si7", "mean": 3.36, "tensor": [[3.51, 0.15, -0.07], [-0.05, 3.37, 0.05], [-0.02, 0.13, 3.21]]}, {"site": "N1", "mean": -2.59, "tensor": [[-3.13, 0.09, 0.16], [0.08, -1.7, -0.06], [0.13, -0.01, -2.93]]}, {"site": "N2", "mean": -2.53, "tensor": [[-2.82, 0.88, 0.17], [0.99, -2.85, -0.09], [0.24, -0.06, -1.91]]}, {"site": "N3", "mean": -2.5, "tensor": [[-2.42, 0.58, -0.07], [0.62, -2.37, -0.18], [-0.12, -0.1, -2.72]]}, {"site": "N4", "mean": -2.52, "tensor": [[-2.39, 0.42, 0.19], [0.54, -2.93, 0.37], [0.26, 0.37, -2.25]]}, {"site": "N5", "mean": -2.52, "tensor": [[-2.44, 0.62, 0.05], [0.71, -2.27, -0.04], [0.04, -0.2, -2.84]]}, {"site": "N6", "mean": -2.58, "tensor": [[-1.58, 0.05, -0.08], [0.17, -3.21, 0.08], [-0.14, 0.04, -2.94]]}, {"site": "N7", "mean": -2.44, "tensor": [[-2.26, -0.29, 0.27], [-0.39, -2.86, -0.26], [0.28, -0.28, -2.19]]}, {"site": "N8", "mean": -2.52, "tensor": [[-2.44, 0.62, 0.01], [0.72, -2.16, -0.12], [-0.04, -0.2, -2.96]]}, {"site": "N9", "mean": -2.48, "tensor": [[-2.7, -0.75, 0.32], [-0.75, -2.92, 0.24], [0.28, 0.16, -1.84]]}, {"site": "N10", "mean": -2.57, "tensor": [[-3.04, -0.05, -0.27], [-0.12, -2.12, 0.71], [-0.22, 0.68, -2.54]]}], "infrared_active_frequencies_cm-1": [42, 42, 81, 86, 94, 102, 174, 193, 198, 208, 212, 220, 232, 236, 249, 270, 273, 284, 290, 302, 310, 314, 327, 331, 341, 348, 354, 356, 364, 367, 379, 385, 390, 391, 396, 397, 407, 418, 420, 423, 431, 435, 441, 447, 464, 469, 475, 476, 493, 495, 515, 535, 539, 552, 595, 609, 626, 633, 640, 654, 659, 672, 683, 694, 702, 721, 721, 733, 742, 755, 766, 786, 826, 834, 846, 852, 853, 865, 867, 873, 874, 892, 904, 907, 914, 917, 936, 941, 952, 956, 963, 974, 977, 982, 1018, 1019, 1040, 1046, 1075, 1099, 1101, 1128, 1149, 1164, 1189], "permittivity_that_each_adds": [6.0, 0.02, 1.06, 0.07, 0.19, 0.67, 0.01, 0.01, 0.05, 0.03, 0.07, 0.01, 0.06, 0.0, 0.0, 0.03, 0.0, 0.01, 0.04, 0.0, 0.01, 0.03, 0.01, 0.01, 0.0, 0.0, 0.01, 0.01, 0.06, 0.0, 0.13, 0.0, 0.04, 0.03, 0.01, 0.0, 0.0, 0.02, 0.0, 0.01, 0.0, 0.09, 0.08, 0.02, 0.02, 0.03, 0.04, 0.17, 0.03, 0.0, 0.06, 0.01, 0.0, 0.01, 0.03, 0.0, 0.06, 0.02, 0.02, 0.0, 0.08, 0.01, 0.0, 0.01, 0.01, 0.04, 0.01, 0.0, 0.0, 0.0, 0.0, 0.29, 0.01, 0.21, 0.0, 0.01, 0.23, 0.07, 0.06, 0.01, 0.11, 0.03, 0.04, 0.04, 0.05, 0.03, 0.04, 0.2, 0.03, 0.05, 0.02, 0.01, 0.04, 0.0, 0.0, 0.01, 0.0, 0.0, 0.01, 0.01, 0.0, 0.06, 0.06, 0.01, 0.01], "other_optical_frequencies_cm-1": [], "highest_polar_longitudinal_frequency_cm-1": 1218}, "ground_state": {"method": "r²SCAN", "program": "dft", "energy_above_hull_meV_per_atom": 16, "magnetic_order": "none"}, "notes_on_the_results": {"notes": ["Of the 11.3 that the ions add to the mean permittivity, 6.00 comes from the vibration at 42 cm⁻¹ (kinetic energy 78% Sr, 11% N and 11% Si) and 1.06 from that at 81 cm⁻¹ (80% Sr and 10% N). The polar vibrations' mean frequency, weighted by what each adds and taken over inverse squares, is 55 cm⁻¹.", "The lowest optical vibration's kinetic energy is 78% Sr, 11% N and 11% Si, and the highest one's 81% N and 19% Si."]}, "run_times": {"this_property": ["r²SCAN DFPT Γ-point phonons, permittivity and Born charges with their ground state (36 atoms, 24 k-points, further k-points of its own for the field's response): 1.7 min on 16 vCPUs (AMD EPYC)."]}}